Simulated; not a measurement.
{"formula": "Ba2RhAu3In4", "space_group": "P-4m2", "property": "relaxed structure and formation energy", "method": {"name": "r²SCAN", "program": "our DFT code", "known_error": "On alloys and other crystals with few anions or none in our tests, it missed measured formation enthalpies by 0.05 eV per atom and volumes by 1.5% on average. Its competing phases and elements may have used any of our builds. Put on one zero, their energies agreed within 0.13 meV per atom in nine of ten, but about one magnetic run in fifty ended in another state."}, "notes": ["A learned potential took the relaxation's first steps, and DFT finished it. No distortion of lower symmetry was looked for, except any that an order of spins or orbitals brings, so the crystal may be unstable against one.", "The values with spin–orbit coupling rest on a further run, with no atom moved. All the others leave it out. In our tests on six compounds, our DFT code and VASP differed by 0.01 eV per atom on average in the coupling's effect on the formation energy.", "The hull is built from a list of measured and predicted phases of these elements, in the same method. Most of those were relaxed by a learned potential and then loosely by DFT, which in a few left the potential's cell as it was.", "In our tests the cohesive energies of 22 transition metals missed by 0.4 eV per atom on average, and a compound carries its elements' errors in proportion.", "The states at the Fermi level are averaged over about 0.1 eV.", "A label such as Au1 counts that element's sites, in the structure's order.", "The formation energy is relative to bcc Ba, fcc Rh, fcc Au and tetragonal In.", "Our list of phases has no other structure of this formula, so none was compared."], "structure": {"cell": {"a": 4.77, "c": 11.274}, "sites": [["Ba", "2g", 0, 0.5, 0.2389], ["Rh", "1a", 0, 0, 0], ["Au", "1b", 0.5, 0.5, 0], ["Au", "2g", 0, 0.5, 0.6363], ["In", "1c", 0.5, 0.5, 0.5], ["In", "1d", 0, 0, 0.5], ["In", "2g", 0, 0.5, 0.8847]], "relaxed_in": "r²SCAN", "before_relaxation": {"source": "a calculated one from the Alexandria database", "space_group": "P-4m2", "cell": {"a": 4.806, "c": 11.445}, "sites": [["Ba", "2g", 0, 0.5, 0.2393], ["Rh", "1a", 0, 0, 0], ["Au", "1b", 0.5, 0.5, 0], ["Au", "2g", 0, 0.5, 0.6383], ["In", "1c", 0.5, 0.5, 0.5], ["In", "1d", 0, 0, 0.5], ["In", "2g", 0, 0.5, 0.8841]]}}, "values": {"formation_energy_eV_per_atom": -0.595, "energy_above_hull_meV_per_atom": 62, "cohesive_energy_eV_per_atom": 3.53, "band_gap_eV": 0.0, "states_at_fermi_level_per_eV_per_atom": 0.54, "unenhanced_sommerfeld_coefficient_mJ_per_K2_per_mol_of_atoms": 1.27, "density_g_per_cm3": 9.24, "volume_Å3_per_atom": 25.65, "magnetic_order": "none", "formation_energy_with_spin_orbit_eV_per_atom": -0.605, "band_gap_with_spin_orbit_eV": 0.0, "states_at_fermi_level_with_spin_orbit_per_eV_per_atom": 0.54, "dimensions_of_bonding": 3, "is_polar": false, "nearest_neighbours_Å": {"Au–In": 2.72, "Rh–In": 2.72, "Ba–Rh": 3.6}, "neighbours": {"Ba": "2 Rh at 3.60 Å, 6 Au (2 at 3.60 and 4 at 3.65 Å) and 8 In (4 at 3.65 and 4 at 3.79 Å)", "Rh": "4 In at 2.72 Å, 4 Au at 3.37 Å and 4 Ba at 3.60 Å", "Au1": "4 In at 2.72 Å, 4 Rh at 3.37 Å and 4 Ba at 3.60 Å", "Au2": "5 In (1 at 2.80 and 4 at 2.84 Å) and 4 Ba at 3.65 Å", "In1 and In2": "4 Au at 2.84 Å, 4 In at 3.37 Å and 4 Ba at 3.79 Å [distorted cuboctahedron]", "In3": "2 Rh at 2.72 Å, 3 Au (2 at 2.72 and 1 at 2.80 Å) and 4 Ba at 3.65 Å"}, "lowest_mixture_of_other_formulas": [{"formula": "BaAuIn3", "space_group": "I4mm", "share_of_atoms": 0.45, "formation_energy_eV_per_atom": -0.616, "structure_is_by_analogy": true}, {"formula": "BaAu2", "space_group": "P6/mmm", "share_of_atoms": 0.315, "formation_energy_eV_per_atom": -0.816, "structure_is_from": "the Materials Project"}, {"formula": "Rh5In6", "space_group": "P-3m1", "share_of_atoms": 0.22, "formation_energy_eV_per_atom": -0.512, "structure_is_from": "our own calculations"}, {"formula": "BaIn2", "space_group": "Imma", "share_of_atoms": 0.015, "formation_energy_eV_per_atom": -0.655, "structure_is_from": "the Materials Project"}], "energy_above_that_mixture_meV_per_atom": 62}, "notes_on_the_results": {"notes": ["No lower state came from starting with parallel or opposed spins."]}, "run_times": {"relaxation_and_ground_state": ["The learned potential PET-MAD, first guess at the structure, which DFT may not use (10 atoms): 21 s on 4 vCPUs (AMD EPYC).", "Our DFT code, r²SCAN single point, 6 runs (10 atoms): from 14 s (128 k-points, light settings) to 35 s (384 k-points) on 4 vCPUs (AMD EPYC), summing to 2.5 min.", "Our DFT code, r²SCAN single point, 3 runs (20 atoms, 64 k-points, spin-polarised, light settings): 16 to 37 s each on 16 vCPUs (AMD EPYC), summing to 78 s.", "Our DFT code, r²SCAN relaxation (10 atoms, 144 k-points, 6 steps): 15 s on 16 vCPUs (AMD EPYC).", "Our DFT code, r²SCAN single point with band energies (10 atoms, 192 k-points, bands at 101 k-points): 23 s on 16 vCPUs (AMD EPYC).", "Our DFT code, r²SCAN single point with density of states (10 atoms, 72 k-points, 576-point k-mesh for the density of states): 37 s on 4 vCPUs (AMD EPYC).", "Our DFT code, r²SCAN+SOC single point with density of states (10 atoms, 72 k-points, 576-point k-mesh for the density of states): 41 s on 16 vCPUs (AMD EPYC).", "Together these used 56 vCPU-minutes."]}}